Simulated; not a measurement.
{"formula": "K2Li(NH2)3", "space_group": "P4_2/m", "property": "electric field gradients and quadrupole couplings", "method": {"name": "r²SCAN", "program": "dft", "known_error": "In our tests on 74 crystals, 83 quadrupole couplings of various elements lay typically 10% from the measured ones, and within 25% four times in five, though small ones can be far off."}, "notes": ["The gradients are for atoms at rest. Vzz is the tensor's principal value of largest size. A coupling is the size of eQVzz/h, for the isotope's tabulated quadrupole moment Q (Stone, IAEA, INDC(NDS)-0833, 2021). A site's number counts its element's sites in the structure's order.", "Our tests had no ²H, and no ¹⁴N in a molecule. Where water or a CH₃, NH₃ or NH₄ group turns, a measured coupling is an average, and can be far smaller.", "The remaining notes are on the crystal's structure and ground state.", "The gap in r²SCAN is typically 20 to 30% too narrow, by our tests."], "caution": "Some of these results are doubtful; see the notes after them.", "values": {"sites": {"K1": {"Vzz_1e21_V_per_m2": -3.51, "asymmetry": 0.22, "isotope": "39K", "quadrupole_coupling_size_MHz": 5.12, "highest_NQR_line_MHz": 2.58}, "K2": {"Vzz_1e21_V_per_m2": 2.22, "asymmetry": 0.0, "isotope": "39K", "quadrupole_coupling_size_MHz": 3.24, "highest_NQR_line_MHz": 1.62}, "K3": {"Vzz_1e21_V_per_m2": 0.78, "asymmetry": 0.95, "isotope": "39K", "quadrupole_coupling_size_MHz": 1.13, "highest_NQR_line_MHz": 0.646}, "Li": {"Vzz_1e21_V_per_m2": 0.13, "asymmetry": 0.84, "isotope": "7Li", "quadrupole_coupling_size_MHz": 0.126, "highest_NQR_line_MHz": 0.07}, "N1": {"Vzz_1e21_V_per_m2": -7.7, "asymmetry": 0.8, "Vzz_axis": "at right angles to c", "isotope": "14N", "quadrupole_coupling_size_MHz": 3.81, "highest_NQR_line_MHz": 3.62}, "N2": {"Vzz_1e21_V_per_m2": -8.29, "asymmetry": 0.73, "Vzz_axis": "at 89° to the line to its nearest atom, an H", "isotope": "14N", "quadrupole_coupling_size_MHz": 4.1, "highest_NQR_line_MHz": 3.83}, "H1": {"Vzz_1e21_V_per_m2": 3.81, "asymmetry": 0.12, "isotope": "2H", "quadrupole_coupling_size_MHz": 0.263, "highest_NQR_line_MHz": 0.205}, "H2": {"Vzz_1e21_V_per_m2": 3.82, "asymmetry": 0.14, "isotope": "2H", "quadrupole_coupling_size_MHz": 0.264, "highest_NQR_line_MHz": 0.207}, "H3": {"Vzz_1e21_V_per_m2": 3.79, "asymmetry": 0.13, "isotope": "2H", "quadrupole_coupling_size_MHz": 0.262, "highest_NQR_line_MHz": 0.205}}}, "structure": {"cell": {"a": 6.843, "c": 11.667}, "sites": [["K", "2a", 0, 0, 0], ["K", "2f", 0.5, 0.5, 0.25], ["K", "4i", 0, 0.5, 0.1531], ["Li", "4j", 0.3613, 0.3503, 0], ["N", "4j", 0.2979, 0.6457, 0], ["N", "8k", 0.1968, 0.7157, 0.3511], ["H", "8k", 0.0648, 0.6563, 0.3731], ["H", "8k", 0.1585, 0.8181, 0.2913], ["H", "8k", 0.2635, 0.3231, 0.4319]], "relaxed_in": "r²SCAN", "starting_structure": "a measured one from the Crystallography Open Database"}, "ground_state": {"method": "r²SCAN", "program": "dft", "energy_above_hull_meV_per_atom": 2, "magnetic_order": "none"}, "notes_on_the_results": {"notes": ["By Löwdin's projections, N1's p orbital along the axis of Vzz holds 1.84 electrons, and the two across it 1.39 each on average; N2's p orbital along the axis of Vzz holds 1.85 electrons, and the two across it 1.38 each on average. These counts move charge from anions to cations, so they compare only between sites with like neighbours, and to about 0.03 electron. In our tests such counts followed large changes of a gradient, but not always those of about 10%.", "Where the asymmetry is near 1, Vzz's sign and axis say little."]}, "run_times": {"this_property": ["r²SCAN single point with electric field gradients (48 atoms, 72 k-points): 8 s on 16 vCPUs (AMD EPYC).", "r²SCAN single point (48 atoms, 72 k-points): 13 s on 16 vCPUs (AMD EPYC).", "Together these used 5.6 vCPU-minutes."]}}